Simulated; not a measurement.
{"formula": "HoCrO4", "space_group": "I4_1/a", "property": "electric field gradients and quadrupole couplings", "method": {"name": "r²SCAN+U (U = 1 eV on Cr)", "program": "our DFT code", "known_error": "In our tests on 74 crystals, none a known magnet or with a U, 83 quadrupole couplings lay typically 10% from the measured ones, but small ones can be far off, and in four salts with nearly degenerate d orbitals Fe's Mössbauer splittings were mostly 1.6 to 3 times too large."}, "notes": ["The gradients are for atoms at rest. Vzz is the tensor's principal value of largest size. A coupling is the size of eQVzz/h, for the isotope's tabulated quadrupole moment Q (Stone, IAEA, INDC(NDS)-0833, 2021).", "The gradients are those of the magnetic state, whose order, uneven filling of the orbitals or slight distortion can give a site a gradient or an asymmetry that the structure's symmetry forbids. Where it makes a site's atoms differ, the largest is given. An NQR line leaves out the hyperfine field of that order, which would split it.", "Any hyperfine field from the 4f moments of Ho is left out.", "The remaining notes are on the crystal's structure and ground state.", "A real form can lie above another if it is made at high pressure or temperature. DFT can also misrank two forms, as r²SCAN puts rutile above anatase, and hcp Co above bcc.", "Ho is calculated as trivalent, with its 4f electrons held in the core, so their moment and levels are left out. Its PAW file is pslibrary's, regenerated with an added f projector that was set by agreement with VASP.", "r²SCAN+U can choose the wrong magnetic order, or give one to a crystal that really has none."], "caution": "The crystal's structure or ground state is in some doubt; see the notes after the results.", "values": {"sites": {"Ho": {"Vzz_1e21_V_per_m2": null}, "Cr": {"Vzz_1e21_V_per_m2": -4.27, "asymmetry": 0.0, "isotope": "53Cr", "quadrupole_coupling_size_MHz": 15.5, "highest_NQR_line_MHz": 7.74}, "O": {"Vzz_1e21_V_per_m2": 5.25, "asymmetry": 0.68, "Vzz_axis": "towards a neighbouring Cr", "isotope": "17O", "quadrupole_coupling_size_MHz": 3.25, "highest_NQR_line_MHz": 0.906}}}, "structure": {"origin_choice": 2, "cell": {"a": 4.979, "c": 11.162}, "sites": [["Ho", "4a", 0, 0.25, 0.125], ["Cr", "4b", 0, 0.25, 0.625], ["O", "16f", 0.1444, -0.0079, 0.7028]], "relaxed_in": "r²SCAN+U (U = 1 eV on Cr)", "starting_structure": "a measured one from the Crystallography Open Database"}, "ground_state": {"method": "r²SCAN+U", "program": "our DFT code", "energy_above_hull_meV_per_atom": 10, "magnetic_order_without_4f_moments": "antiferromagnetic", "kind_of_order_is_decided_in_this_method": false}, "notes_on_the_results": {"notes": ["In 10²¹ V/m², Vzz comes out as −3.48 (asymmetry 0.00) at Ho. That isn't given as a value, since the 4f electrons are frozen as a round shell, which leaves out their own gradient.", "By Löwdin's projections, O's p orbital along the axis of Vzz holds 1.52 electrons, and the two across it 1.67 each on average. These counts move charge from anions to cations, so they compare only between sites with like neighbours, and to about 0.03 electron. In our tests an imbalance of under 0.2 electron followed the gradient poorly.", "The remaining notes are on the crystal's structure and ground state.", "The crystal lies 10 meV per atom above another structure of this formula, a measured one (COD 1008139) in space group I4_1/amd.", "The magnetic order is undecided, since the lowest states are too close to rank with confidence.", "The gap depends on the order: in r²SCAN+U and on the same k-points, another state, with a net moment of 1.0 μB per formula unit, has a gap that is 0.29 eV narrower.", "The electrons with a U may settle in several states, and this is the lowest that a search found in this cell.", "In our tests on oxides of tetravalent or pentavalent Cr, so narrow a gap in r²SCAN with a U was typically a quarter of HSE06's. So it may be several times too narrow, though the only one that we could set against measurement was too wide."]}, "run_times": {"this_property": ["Our DFT code, r²SCAN+U single point with electric field gradients (12 atoms, 288 k-points, spin-polarised): 42 s on 4 vCPUs (AMD EPYC).", "Our DFT code, r²SCAN+U single point (12 atoms, 288 k-points, spin-polarised): 51 s on 4 vCPUs (AMD EPYC).", "Together these used 6.2 vCPU-minutes."]}}